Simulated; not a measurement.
{"material": "IrSn₂ on CdTe(001)", "family": "metallic compounds on III–V and II–VI semiconductors", "design": {"semiconductor": "CdTe", "face": "(001)", "contact": "IrSn2"}, "name": "IrSn₂ on CdTe(001)", "semiconductor": "CdTe", "semiconductor_face": "(001)", "contact": "IrSn2", "contact_structure": "relaxed from COD 9009019", "contact_space_group": "Fm-3m", "spin": "none, so any magnetic order is left out", "terminating_element": null, "segregated_element": null, "method": "Periodic cells of alternating semiconductor and contact, each with two interfaces and its own orientation of the contact, which takes the strain. The learned potential PET-MAD chose each cell's endings and arrangement. Our DFT code then relaxed all but the semiconductor's middle in r²SCAN (PAW, 480 eV). A barrier joins r²SCAN's Fermi level to the bulk's HSE06 band edges through the electrostatic potential in that middle, with spin–orbit coupling in the valence edge. It and the interface energy are means of the cell's two interfaces. The interface energy is against the bulk semiconductor and the strained contact, whose strain energy is the learned potential's, at the chemical potentials given, which are in the middle of any range that is left free, and against the pure element for any added atoms. That with no reservoir has each cell at the potentials that favour it least, of those that the two crystals allow. A relaxation has settled once its forces are under 0.12 eV/Å and the next step promises under 0.03 eV, or once they are under 0.35 eV/Å and two steps have gained under 0.03 eV.", "check_against_measurements": {"summary": "This method failed its comparison with measurements on such contacts. Against 47 published barriers of cleanly laid contacts on III–V crystals, nearly all pure metals and two on an antimony-covered face, it was 0.30 eV off (root mean square), and 0.19 eV too low on average. The difference between two contacts on one crystal was 0.22 eV off, which is worse than the 0.17 eV of predicting none, though the difference between two semiconductors under one metal did beat that. These compounds, the ordered alloys and interface energies are unchecked. So these values are this method's, and aren't known to be a real contact's.", "properties": {}}, "notes": ["with one cell, the barrier is that of the arrangement found, and another search could give a different one", "every interface is clean and at 0 K; the search lets the outer 3 to 4 Å of each crystal mix, which for a reactive metal can take up most or all of the contact, as that may be only 11 Å thick", "the search is short and can miss the lowest arrangement, and the barriers have no image lowering or band bending", "the k-mesh is shifted to leave out the zone's centre, so states at a band's very edge aren't sampled; a negative barrier means that the Fermi level lies in the band, and its size is rough", "VASP supplied the band edges' small steps from the k-mesh to the true extrema, and the spin–orbit shift", "the comparison with measurements above has no II–VI crystal; in a separate one, electron barriers on ZnS, ZnTe and CdTe were nearly 0.4 eV too low"], "electron_barrier_eV": 0.49, "hole_barrier_eV": 0.75, "hse06_band_gap_eV": 1.24, "interface_energy_J_per_m2": 0.88, "interface_energy_with_no_reservoir_J_per_m2": 0.88, "values_are": "means over the cells", "cells_without_a_result": 0, "barrier_standard_error_eV": 0.14, "barrier_standard_error_is": "from the 0.14 eV by which such a contact's cells usually scatter", "chemical_potentials_against_the_elements_eV": {"Cd": -0.57, "Te": -0.57, "Ir": -0.57, "Sn": -0.29}, "cells": [{"contact_face": "(110)", "contact_strains_percent": [3.0, -2.9], "area_angstrom2": 86.1, "formula": "Cd28Ir18Sn36Te28", "electron_barrier_eV": 0.49, "hole_barrier_eV": 0.75, "interface_energy_J_per_m2": 0.88, "k_mesh": [4, 2, 1], "largest_force_eV_per_angstrom": 0.05, "relaxation_settled": true, "thickest_mixed_layer_angstrom": 0.0, "contact_atoms": 54, "contact_atoms_over_3.6_angstrom_from_the_semiconductors": 36, "structure_from_the_learned_potential": {"lattice_angstrom": [[4.639, 4.639, 0.0], [-9.278, 9.278, 0.0], [-2.331, 2.322, 36.911]], "species": ["Sn", "Sn", "Sn", "Sn", "Sn", "Sn", "Ir", "Ir", "Ir", "Ir", "Ir", "Sn", "Sn", "Sn", "Sn", "Ir", "Sn", "Sn", "Te", "Te", "Cd", "Cd", "Cd", "Cd", "Te", "Te", "Te", "Te", "Cd", "Cd", "Cd", "Cd", "Te", "Te", "Te", "Te", "Cd", "Cd", "Cd", "Cd", "Te", "Te", "Te", "Te", "Cd", "Cd", "Cd", "Cd", "Te", "Te", "Te", "Te", "Cd", "Cd", "Cd", "Cd", "Te", "Te", "Te", "Te", "Cd", "Cd", "Cd", "Cd", "Te", "Te", "Te", "Te", "Cd", "Cd", "Cd", "Cd", "Te", "Te", "Sn", "Sn", "Ir", "Sn", "Sn", "Sn", "Sn", "Ir", "Ir", "Ir", "Ir", "Ir", "Sn", "Sn", "Sn", "Sn", "Sn", "Sn", "Sn", "Sn", "Sn", "Sn", "Sn", "Sn", "Ir", "Ir", "Ir", "Sn", "Sn", "Sn", "Sn", "Sn", "Sn", "Ir", "Ir", "Ir"], "cartesian_positions_angstrom": [[1.916, 5.033, -15.099], [-6.544, 8.887, -15.095], [-0.514, 2.768, -15.094], [-4.109, 11.15, -15.088], [-1.155, 8.198, -15.063], [-3.471, 5.722, -15.063], [-3.833, 8.47, -15.04], [-0.791, 5.453, -15.039], [-6.947, 11.6, -15.0], [3.028, 6.232, -12.963], [-7.644, 7.689, -12.955], [-5.645, 12.698, -12.94], [1.032, 1.249, -12.927], [-4.962, 7.27, -12.875], [0.344, 6.651, -12.878], [-4.634, 4.64, -12.836], [-1.915, 4.306, -12.559], [-2.715, 9.61, -12.56], [2.376, 4.756, -10.785], [-7.021, 9.158, -10.78], [-4.631, 4.642, -10.161], [-4.19, 9.21, -10.074], [-0.458, 4.719, -10.067], [4.632, 4.642, -9.071], [-0.072, 7.022, -8.34], [-4.55, 6.901, -8.343], [-0.064, 2.592, -8.066], [-4.563, 11.33, -8.068], [-2.161, 11.594, -6.562], [2.327, 2.318, -6.523], [-2.46, 2.322, -6.558], [-2.31, 6.958, -6.571], [-6.959, 9.278, -4.92], [2.32, 4.639, -4.92], [-2.32, 4.639, -4.92], [-2.32, 9.278, -4.92], [0.0, 9.278, -3.28], [-4.639, 9.278, -3.28], [4.639, 4.639, -3.28], [0.0, 4.639, -3.28], [-4.639, 6.959, -1.64], [-4.639, 11.598, -1.64], [0.0, 2.32, -1.64], [0.0, 6.959, -1.64], [-2.32, 2.32, 0.0], [-2.32, 6.959, 0.0], [-2.32, 11.598, 0.0], [2.32, 2.32, 0.0], [-2.32, 4.639, 1.64], [-2.32, 9.278, 1.64], [-6.959, 9.278, 1.64], [2.32, 4.639, 1.64], [4.639, 4.639, 3.28], [0.0, 4.639, 3.28], [0.0, 9.278, 3.28], [-4.639, 9.278, 3.28], [0.0, 2.32, 4.92], [0.0, 6.959, 4.92], [-4.639, 6.959, 4.92], [-4.639, 11.598, 4.92], [-2.318, 11.596, 6.522], [2.318, 2.464, 6.56], [2.321, 6.959, 6.571], [-2.314, 6.802, 6.558], [-2.059, 9.204, 8.063], [-7.234, 9.344, 8.068], [2.252, 4.717, 8.337], [-2.268, 4.557, 8.344], [-4.645, 9.264, 9.075], [0.057, 8.82, 10.067], [-0.081, 0.439, 10.073], [0.0, 4.637, 10.16], [-4.763, 11.526, 10.78], [-4.526, 7.006, 10.791], [0.326, 1.916, 12.556], [-0.33, 7.356, 12.56], [-0.004, 4.636, 12.833], [-2.634, 4.968, 12.878], [2.628, 4.307, 12.874], [-3.408, 10.291, 12.932], [-5.881, 8.261, 12.932], [-6.238, 10.903, 12.956], [-3.044, 7.651, 12.96], [-2.326, 11.598, 14.997], [-3.831, 3.84, 15.044], [3.824, 5.442, 15.043], [1.077, 5.8, 15.061], [-1.085, 3.479, 15.065], [-1.875, 8.754, 15.09], [-7.412, 9.802, 15.088], [-5.038, 12.008, 15.093], [-4.254, 6.55, 15.094], [-2.72, 4.98, 17.317], [-5.846, 8.119, 17.275], [0.359, 1.936, 17.36], [2.714, 4.303, 17.318], [-0.367, 7.347, 17.361], [-3.444, 10.44, 17.276], [-3.106, 7.714, 17.33], [-6.179, 10.848, 17.33], [-0.002, 4.643, 17.365], [-1.987, 8.884, 19.59], [-5.03, 11.964, 19.549], [1.157, 5.762, 19.632], [-1.162, 3.523, 19.632], [-4.258, 6.599, 19.549], [-7.301, 9.678, 19.592], [-6.962, 6.963, 19.548], [-0.755, 0.786, 19.581], [-3.889, 3.862, 19.578]]}, "structure_relaxed_in_r2scan": {"lattice_angstrom": [[4.639, 4.639, 0.0], [-9.278, 9.278, 0.0], [-2.325, 2.317, 36.855]], "species": ["Sn", "Sn", "Sn", "Sn", "Sn", "Sn", "Ir", "Ir", "Ir", "Ir", "Ir", "Sn", "Sn", "Sn", "Sn", "Ir", "Sn", "Sn", "Te", "Te", "Cd", "Cd", "Cd", "Cd", "Te", "Te", "Te", "Te", "Cd", "Cd", "Cd", "Cd", "Te", "Te", "Te", "Te", "Cd", "Cd", "Cd", "Cd", "Te", "Te", "Te", "Te", "Cd", "Cd", "Cd", "Cd", "Te", "Te", "Te", "Te", "Cd", "Cd", "Cd", "Cd", "Te", "Te", "Te", "Te", "Cd", "Cd", "Cd", "Cd", "Te", "Te", "Te", "Te", "Cd", "Cd", "Cd", "Cd", "Te", "Te", "Sn", "Sn", "Ir", "Sn", "Sn", "Sn", "Sn", "Ir", "Ir", "Ir", "Ir", "Ir", "Sn", "Sn", "Sn", "Sn", "Sn", "Sn", "Sn", "Sn", "Sn", "Sn", "Sn", "Sn", "Ir", "Ir", "Ir", "Sn", "Sn", "Sn", "Sn", "Sn", "Sn", "Ir", "Ir", "Ir"], "cartesian_positions_angstrom": [[1.934, 5.024, -15.054], [-6.565, 8.897, -15.051], [-0.472, 2.766, -15.074], [-4.158, 11.153, -15.072], [-1.173, 8.167, -15.062], [-3.456, 5.751, -15.062], [-3.851, 8.476, -15.033], [-0.779, 5.443, -15.034], [-6.953, 11.599, -14.993], [3.012, 6.232, -12.919], [-7.641, 7.686, -12.916], [-5.635, 12.663, -12.901], [1.008, 1.27, -12.894], [-4.963, 7.272, -12.86], [0.333, 6.646, -12.858], [-4.636, 4.64, -12.875], [-1.934, 4.278, -12.634], [-2.7, 9.64, -12.633], [2.365, 4.736, -10.779], [-7.002, 9.18, -10.776], [-4.634, 4.642, -10.193], [-4.174, 9.259, -10.128], [-0.466, 4.67, -10.127], [4.638, 4.641, -9.076], [-0.086, 7.008, -8.359], [-4.545, 6.915, -8.362], [-0.072, 2.589, -8.074], [-4.561, 11.333, -8.072], [-2.151, 11.597, -6.576], [2.322, 2.319, -6.537], [-2.478, 2.32, -6.575], [-2.316, 6.959, -6.583], [-6.959, 9.278, -4.92], [2.32, 4.639, -4.92], [-2.32, 4.639, -4.92], [-2.32, 9.278, -4.92], [0.0, 9.278, -3.28], [-4.639, 9.278, -3.28], [4.639, 4.639, -3.28], [0.0, 4.639, -3.28], [-4.639, 6.959, -1.64], [-4.639, 11.598, -1.64], [0.0, 2.32, -1.64], [0.0, 6.959, -1.64], [-2.32, 2.32, 0.0], [-2.32, 6.959, 0.0], [-2.32, 11.598, 0.0], [2.32, 2.32, 0.0], [-2.32, 4.639, 1.64], [-2.32, 9.278, 1.64], [-6.959, 9.278, 1.64], [2.32, 4.639, 1.64], [4.639, 4.639, 3.28], [0.0, 4.639, 3.28], [0.0, 9.278, 3.28], [-4.639, 9.278, 3.28], [0.0, 2.32, 4.92], [0.0, 6.959, 4.92], [-4.639, 6.959, 4.92], [-4.639, 11.598, 4.92], [-2.32, 11.596, 6.536], [2.319, 2.479, 6.575], [2.32, 6.958, 6.583], [-2.319, 6.79, 6.574], [-2.058, 9.2, 8.07], [-7.228, 9.349, 8.072], [2.27, 4.726, 8.358], [-2.277, 4.547, 8.362], [-4.643, 9.27, 9.075], [0.017, 8.809, 10.123], [-0.031, 0.458, 10.124], [-0.002, 4.636, 10.192], [-4.74, 11.546, 10.776], [-4.542, 6.998, 10.778], [0.358, 1.932, 12.629], [-0.362, 7.339, 12.631], [-0.001, 4.636, 12.875], [-2.633, 4.967, 12.863], [2.631, 4.307, 12.862], [-3.381, 10.278, 12.9], [-5.903, 8.272, 12.899], [-6.233, 10.907, 12.92], [-3.048, 7.644, 12.92], [-2.322, 11.595, 14.996], [-3.837, 3.854, 15.035], [3.834, 5.419, 15.037], [1.108, 5.815, 15.065], [-1.111, 3.458, 15.065], [-1.876, 8.797, 15.075], [-7.406, 9.754, 15.076], [-5.024, 11.985, 15.056], [-4.258, 6.567, 15.056], [-2.71, 5.013, 17.292], [-5.82, 8.117, 17.265], [0.376, 1.935, 17.334], [2.708, 4.262, 17.293], [-0.379, 7.34, 17.334], [-3.462, 10.436, 17.266], [-3.103, 7.728, 17.299], [-6.178, 10.826, 17.3], [-0.001, 4.638, 17.331], [-1.945, 8.888, 19.567], [-5.024, 11.974, 19.527], [1.159, 5.779, 19.595], [-1.161, 3.497, 19.595], [-4.257, 6.58, 19.526], [-7.336, 9.666, 19.569], [-6.96, 6.957, 19.53], [-0.772, 0.781, 19.563], [-3.869, 3.856, 19.56]]}}], "notes_on_the_results": {"notes": ["the calculated gap is 0.2 to 0.4 eV narrower than the measured one"]}, "run_times": ["structure search with the learned potential PET-MAD, 2 runs (60 to 110 atoms): 255 to 439 s each on 16 vCPUs (AMD EPYC).", "r²SCAN relaxation in our DFT code (110 atoms): 348 s on 16 vCPUs (Intel Xeon).", "r²SCAN single point in our DFT code (110 atoms): 811 s on 16 vCPUs (Intel Xeon)."]}